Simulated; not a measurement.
{"series": "A film of a tetragonal (P4mm) perovskite-type crystal (001), 21 cation planes thick, ending in AO, at the polar bulk's lattice, between RuO₂-ended SrRuO₃(001) electrodes", "what_changes": "the film", "about": "These values are gathered from the members' own records, and the series may have further members that aren't given here. A pair of members is compared in the methods that have both. The methods disagree on it if two put it in opposite orders, each by more than any stated margin, and it's otherwise too close to tell if one is within that margin. Signs are counted likewise. A percentage is null where the mean size is within the margin. Agreement between methods doesn't show that they're right.", "quantities": [{"quantity": "the electron barrier at the top electrode, with the polarisation pointing towards it, with HSE06's band edges, in eV", "methods_and_checks": ["Each is a shorted, periodic stack at 0 K, relaxed in r²SCAN+rVV10 in VASP from one domain, with interfaces that the learned potential PET-MAD proposed. The other methods are single points on that structure. The electrodes are strained onto the film, by amounts and in cells that can differ between members. An alloy is one ordered arrangement. A stack with an electrode of pure Fe, Co or Ni has collinear spin, and any other has no spin, even if it's magnetic. A barrier is the distance from the Fermi level to the film's band edge, extrapolated to its outermost cations along the straight line of the electrostatic potential at its middle's atoms, whose slope is the field. In a polar (001) fluorite that line is fitted with a tail from each face, which falls to 31% a plane, so its field is the one that the middle would have without the faces' distortions. The values with HSE06's edges are r²SCAN+rVV10's, moved by HSE06's shift of the edge in the film's bulk, so for one bulk their changes are r²SCAN+rVV10's own. These ideal interfaces miss our marks against measured ones, which are rough, oxidised and full of defects. Our 52 barriers with HSE06's edges are a mean of 0.6 eV (28%) off, counting three that we couldn't calculate as wholly wrong, and their changes between electrodes 0.47 eV (94%), with 71% of signs right. In GaN the Fermi level always came out too near the valence band, by up to 1.2 eV. In our own tests, HSE06 in the whole stack differed from its edges alone by a mean of 0.15 eV, and by up to 0.7 (25%). An electrode twice as thick moved two stacks' barriers by up to 0.07 eV (3%), and Quantum ESPRESSO matched VASP's PBEsol barriers to a mean of 0.01 eV (under 1%). Faces of nearly the same energy can have very different barriers, and the search can miss a lower one. Between HfO₂, Hf₀.₅Zr₀.₅O₂ and ZrO₂ on one electrode, beyond the usual shift between those films, 30% of the barriers differed by over 0.25 eV (14% of their mean), and the worst by 2.5 eV, which can reverse the change on switching. So such a difference may come from the face that was found, and not from the film or electrode."], "members": [{"member": "BaTiO₃", "note": "Its cell has 16 Å², with an electrode strained by up to 1%. It has doubts on spin and carriers that may spill into the film in r²SCAN+rVV10.", "HSE06's edges on r²SCAN+rVV10's line-up": 0.66}, {"member": "PbTiO₃", "note": "Its cell has 15 Å², with an electrode strained by up to 1%. It has doubts on the k-mesh, spin and carriers that may spill into the film in r²SCAN+rVV10.", "HSE06's edges on r²SCAN+rVV10's line-up": 0.49}]}, {"quantity": "the electron barrier at the top electrode, with the polarisation pointing towards it, in eV", "methods_and_checks": ["Each is a shorted, periodic stack at 0 K, relaxed in r²SCAN+rVV10 in VASP from one domain, with interfaces that the learned potential PET-MAD proposed. The other methods are single points on that structure. The electrodes are strained onto the film, by amounts and in cells that can differ between members. An alloy is one ordered arrangement. A stack with an electrode of pure Fe, Co or Ni has collinear spin, and any other has no spin, even if it's magnetic. A barrier is the distance from the Fermi level to the film's band edge, extrapolated to its outermost cations along the straight line of the electrostatic potential at its middle's atoms, whose slope is the field. In a polar (001) fluorite that line is fitted with a tail from each face, which falls to 31% a plane, so its field is the one that the middle would have without the faces' distortions. These ideal interfaces miss our marks against measured ones, which are rough, oxidised and full of defects. Our 52 barriers with HSE06's edges are a mean of 0.6 eV (28%) off, counting three that we couldn't calculate as wholly wrong, and their changes between electrodes 0.47 eV (94%), with 71% of signs right. In GaN the Fermi level always came out too near the valence band, by up to 1.2 eV. In our own tests, HSE06 in the whole stack differed from its edges alone by a mean of 0.15 eV, and by up to 0.7 (25%). An electrode twice as thick moved two stacks' barriers by up to 0.07 eV (3%), and Quantum ESPRESSO matched VASP's PBEsol barriers to a mean of 0.01 eV (under 1%). Faces of nearly the same energy can have very different barriers, and the search can miss a lower one. Between HfO₂, Hf₀.₅Zr₀.₅O₂ and ZrO₂ on one electrode, beyond the usual shift between those films, 30% of the barriers differed by over 0.25 eV (14% of their mean), and the worst by 2.5 eV, which can reverse the change on switching. So such a difference may come from the face that was found, and not from the film or electrode."], "members": [{"member": "BaTiO₃", "note": "Its cell has 16 Å², with an electrode strained by up to 1%. It has doubts on spin and carriers that may spill into the film in r²SCAN+rVV10.", "r²SCAN+rVV10": 0.27, "PBEsol": 0.05, "LDA": 0.01, "RPBE": 0.11, "TASK": 0.39}, {"member": "PbTiO₃", "note": "Its cell has 15 Å², with an electrode strained by up to 1%. It has doubts on the k-mesh, spin and carriers that may spill into the film in r²SCAN+rVV10.", "r²SCAN+rVV10": -0.03, "PBEsol": -0.17, "LDA": -0.19, "RPBE": -0.15, "TASK": 0.05}], "agreement": {"margin": 0.05, "all methods": {"on_each_member's_sign": {"agree": 0, "disagree": 0, "too_close_to_tell": 2}, "on_each_pair's_order": {"agree": 1, "disagree": 0}}, "PBEsol against r²SCAN+rVV10": {"on_each_member's_sign": {"agree": 0, "disagree": 0, "too_close_to_tell": 2}, "on_each_pair's_order": {"agree": 1, "disagree": 0}, "mean_difference": -0.18, "mean_absolute_difference_as_percent_of_the_mean_size": 120.0, "mean_absolute_difference_in_changes_between_members_as_percent_of_their_mean_size": 26.7}, "LDA against r²SCAN+rVV10": {"on_each_member's_sign": {"agree": 0, "disagree": 0, "too_close_to_tell": 2}, "on_each_pair's_order": {"agree": 1, "disagree": 0}, "mean_difference": -0.21, "mean_absolute_difference_as_percent_of_the_mean_size": 140.0, "mean_absolute_difference_in_changes_between_members_as_percent_of_their_mean_size": 33.3}, "RPBE against r²SCAN+rVV10": {"on_each_member's_sign": {"agree": 1, "disagree": 0, "too_close_to_tell": 1}, "on_each_pair's_order": {"agree": 1, "disagree": 0}, "mean_difference": -0.14, "mean_absolute_difference_as_percent_of_the_mean_size": 93.3, "mean_absolute_difference_in_changes_between_members_as_percent_of_their_mean_size": 13.3}, "TASK against r²SCAN+rVV10": {"on_each_member's_sign": {"agree": 1, "disagree": 0, "too_close_to_tell": 1}, "on_each_pair's_order": {"agree": 1, "disagree": 0}, "mean_difference": 0.1, "mean_absolute_difference_as_percent_of_the_mean_size": 66.7, "mean_absolute_difference_in_changes_between_members_as_percent_of_their_mean_size": 13.3}}}, {"quantity": "the electron barrier at the top electrode, with the polarisation pointing away from it, with HSE06's band edges, in eV", "methods_and_checks": ["Each is a shorted, periodic stack at 0 K, relaxed in r²SCAN+rVV10 in VASP from one domain, with interfaces that the learned potential PET-MAD proposed. The other methods are single points on that structure. The electrodes are strained onto the film, by amounts and in cells that can differ between members. An alloy is one ordered arrangement. A stack with an electrode of pure Fe, Co or Ni has collinear spin, and any other has no spin, even if it's magnetic. A barrier is the distance from the Fermi level to the film's band edge, extrapolated to its outermost cations along the straight line of the electrostatic potential at its middle's atoms, whose slope is the field. In a polar (001) fluorite that line is fitted with a tail from each face, which falls to 31% a plane, so its field is the one that the middle would have without the faces' distortions. The values with HSE06's edges are r²SCAN+rVV10's, moved by HSE06's shift of the edge in the film's bulk, so for one bulk their changes are r²SCAN+rVV10's own. These ideal interfaces miss our marks against measured ones, which are rough, oxidised and full of defects. Our 52 barriers with HSE06's edges are a mean of 0.6 eV (28%) off, counting three that we couldn't calculate as wholly wrong, and their changes between electrodes 0.47 eV (94%), with 71% of signs right. In GaN the Fermi level always came out too near the valence band, by up to 1.2 eV. In our own tests, HSE06 in the whole stack differed from its edges alone by a mean of 0.15 eV, and by up to 0.7 (25%). An electrode twice as thick moved two stacks' barriers by up to 0.07 eV (3%), and Quantum ESPRESSO matched VASP's PBEsol barriers to a mean of 0.01 eV (under 1%). Faces of nearly the same energy can have very different barriers, and the search can miss a lower one. Between HfO₂, Hf₀.₅Zr₀.₅O₂ and ZrO₂ on one electrode, beyond the usual shift between those films, 30% of the barriers differed by over 0.25 eV (14% of their mean), and the worst by 2.5 eV, which can reverse the change on switching. So such a difference may come from the face that was found, and not from the film or electrode."], "members": [{"member": "BaTiO₃", "note": "Its cell has 16 Å², with an electrode strained by up to 1%. It has doubts on spin and carriers that may spill into the film in r²SCAN+rVV10.", "HSE06's edges on r²SCAN+rVV10's line-up": 1.51}, {"member": "PbTiO₃", "note": "Its cell has 15 Å², with an electrode strained by up to 1%. It has doubts on the k-mesh, spin and carriers that may spill into the film in r²SCAN+rVV10.", "HSE06's edges on r²SCAN+rVV10's line-up": 1.9}]}, {"quantity": "the electron barrier at the top electrode, with the polarisation pointing away from it, in eV", "methods_and_checks": ["Each is a shorted, periodic stack at 0 K, relaxed in r²SCAN+rVV10 in VASP from one domain, with interfaces that the learned potential PET-MAD proposed. The other methods are single points on that structure. The electrodes are strained onto the film, by amounts and in cells that can differ between members. An alloy is one ordered arrangement. A stack with an electrode of pure Fe, Co or Ni has collinear spin, and any other has no spin, even if it's magnetic. A barrier is the distance from the Fermi level to the film's band edge, extrapolated to its outermost cations along the straight line of the electrostatic potential at its middle's atoms, whose slope is the field. In a polar (001) fluorite that line is fitted with a tail from each face, which falls to 31% a plane, so its field is the one that the middle would have without the faces' distortions. These ideal interfaces miss our marks against measured ones, which are rough, oxidised and full of defects. Our 52 barriers with HSE06's edges are a mean of 0.6 eV (28%) off, counting three that we couldn't calculate as wholly wrong, and their changes between electrodes 0.47 eV (94%), with 71% of signs right. In GaN the Fermi level always came out too near the valence band, by up to 1.2 eV. In our own tests, HSE06 in the whole stack differed from its edges alone by a mean of 0.15 eV, and by up to 0.7 (25%). An electrode twice as thick moved two stacks' barriers by up to 0.07 eV (3%), and Quantum ESPRESSO matched VASP's PBEsol barriers to a mean of 0.01 eV (under 1%). Faces of nearly the same energy can have very different barriers, and the search can miss a lower one. Between HfO₂, Hf₀.₅Zr₀.₅O₂ and ZrO₂ on one electrode, beyond the usual shift between those films, 30% of the barriers differed by over 0.25 eV (14% of their mean), and the worst by 2.5 eV, which can reverse the change on switching. So such a difference may come from the face that was found, and not from the film or electrode."], "members": [{"member": "BaTiO₃", "note": "Its cell has 16 Å², with an electrode strained by up to 1%. It has doubts on spin and carriers that may spill into the film in r²SCAN+rVV10.", "r²SCAN+rVV10": 1.11, "PBEsol": 0.82, "LDA": 0.77, "RPBE": 0.89, "TASK": 1.33}, {"member": "PbTiO₃", "note": "Its cell has 15 Å², with an electrode strained by up to 1%. It has doubts on the k-mesh, spin and carriers that may spill into the film in r²SCAN+rVV10.", "r²SCAN+rVV10": 1.38, "PBEsol": 1.05, "LDA": 1.0, "RPBE": 1.13, "TASK": 1.65}], "agreement": {"margin": 0.05, "all methods": {"on_each_member's_sign": {"agree": 2, "disagree": 0}, "on_each_pair's_order": {"agree": 1, "disagree": 0}}, "PBEsol against r²SCAN+rVV10": {"on_each_member's_sign": {"agree": 2, "disagree": 0}, "on_each_pair's_order": {"agree": 1, "disagree": 0}, "mean_difference": -0.31, "mean_absolute_difference_as_percent_of_the_mean_size": 24.9, "mean_absolute_difference_in_changes_between_members_as_percent_of_their_mean_size": 14.8}, "LDA against r²SCAN+rVV10": {"on_each_member's_sign": {"agree": 2, "disagree": 0}, "on_each_pair's_order": {"agree": 1, "disagree": 0}, "mean_difference": -0.36, "mean_absolute_difference_as_percent_of_the_mean_size": 28.9, "mean_absolute_difference_in_changes_between_members_as_percent_of_their_mean_size": 14.8}, "RPBE against r²SCAN+rVV10": {"on_each_member's_sign": {"agree": 2, "disagree": 0}, "on_each_pair's_order": {"agree": 1, "disagree": 0}, "mean_difference": -0.235, "mean_absolute_difference_as_percent_of_the_mean_size": 18.9, "mean_absolute_difference_in_changes_between_members_as_percent_of_their_mean_size": 11.1}, "TASK against r²SCAN+rVV10": {"on_each_member's_sign": {"agree": 2, "disagree": 0}, "on_each_pair's_order": {"agree": 1, "disagree": 0}, "mean_difference": 0.245, "mean_absolute_difference_as_percent_of_the_mean_size": 19.7, "mean_absolute_difference_in_changes_between_members_as_percent_of_their_mean_size": 18.5}}}, {"quantity": "the upward polarisation in the film's middle, as a share of the bulk's at the same strain, after relaxing from the upward state", "methods_and_checks": ["Each is a shorted, periodic stack at 0 K, relaxed in r²SCAN+rVV10 in VASP from one domain, with interfaces that the learned potential PET-MAD proposed. The other methods are single points on that structure. The electrodes are strained onto the film, by amounts and in cells that can differ between members. An alloy is one ordered arrangement. A stack with an electrode of pure Fe, Co or Ni has collinear spin, and any other has no spin, even if it's magnetic. The barriers' changes on switching also miss our mark. Eight are a mean of 0.7 eV (130%) from measured ones, which is worse than guessing no change. SrRuO₃'s screening length on BaTiO₃ is 2.1 and 3.4 times two measured ones. An electrode twice as thick moved two stacks' changes by 0.05 eV (14 and 10%). Faces of nearly the same energy can have very different barriers, and the search can miss a lower one. Between HfO₂, Hf₀.₅Zr₀.₅O₂ and ZrO₂ on one electrode, beyond the usual shift between those films, 30% of the barriers differed by over 0.25 eV (14% of their mean), and the worst by 2.5 eV, which can reverse the change on switching. So such a difference may come from the face that was found, and not from the film or electrode."], "members": [{"member": "BaTiO₃", "note": "Its cell has 16 Å², with an electrode strained by up to 1%. It has doubts on spin and carriers that may spill into the film in r²SCAN+rVV10.", "r²SCAN+rVV10": 0.72}, {"member": "PbTiO₃", "note": "Its cell has 15 Å², with an electrode strained by up to 1%. It has doubts on the k-mesh, spin and carriers that may spill into the film in r²SCAN+rVV10.", "r²SCAN+rVV10": 0.82}]}, {"quantity": "the top electrode's electron barrier with the polarisation pointing away from it, less that with it pointing towards it, in eV", "methods_and_checks": ["Each is a shorted, periodic stack at 0 K, relaxed in r²SCAN+rVV10 in VASP from one domain, with interfaces that the learned potential PET-MAD proposed. The other methods are single points on that structure. The electrodes are strained onto the film, by amounts and in cells that can differ between members. An alloy is one ordered arrangement. A stack with an electrode of pure Fe, Co or Ni has collinear spin, and any other has no spin, even if it's magnetic. A barrier is the distance from the Fermi level to the film's band edge, extrapolated to its outermost cations along the straight line of the electrostatic potential at its middle's atoms, whose slope is the field. In a polar (001) fluorite that line is fitted with a tail from each face, which falls to 31% a plane, so its field is the one that the middle would have without the faces' distortions. A cubic electrode on a perovskite starts from one registry in both polarities, and otherwise each polarity has its own lowest interfaces. A change in their bonding can outweigh the imperfect screening, and reverse the sign. The barriers' changes on switching also miss our mark. Eight are a mean of 0.7 eV (130%) from measured ones, which is worse than guessing no change. SrRuO₃'s screening length on BaTiO₃ is 2.1 and 3.4 times two measured ones. An electrode twice as thick moved two stacks' changes by 0.05 eV (14 and 10%). Faces of nearly the same energy can have very different barriers, and the search can miss a lower one. Between HfO₂, Hf₀.₅Zr₀.₅O₂ and ZrO₂ on one electrode, beyond the usual shift between those films, 30% of the barriers differed by over 0.25 eV (14% of their mean), and the worst by 2.5 eV, which can reverse the change on switching. So such a difference may come from the face that was found, and not from the film or electrode."], "members": [{"member": "BaTiO₃", "note": "Its cell has 16 Å², with an electrode strained by up to 1%. It has doubts on spin and carriers that may spill into the film in r²SCAN+rVV10.", "r²SCAN+rVV10": 0.85, "PBEsol": 0.76, "LDA": 0.76, "RPBE": 0.79, "TASK": 0.95}, {"member": "PbTiO₃", "note": "Its cell has 15 Å², with an electrode strained by up to 1%. It has doubts on the k-mesh, spin and carriers that may spill into the film in r²SCAN+rVV10.", "r²SCAN+rVV10": 1.41, "PBEsol": 1.23, "LDA": 1.19, "RPBE": 1.28, "TASK": 1.6}], "agreement": {"margin": 0.05, "all methods": {"on_each_member's_sign": {"agree": 2, "disagree": 0}, "on_each_pair's_order": {"agree": 1, "disagree": 0}}, "PBEsol against r²SCAN+rVV10": {"on_each_member's_sign": {"agree": 2, "disagree": 0}, "on_each_pair's_order": {"agree": 1, "disagree": 0}, "mean_difference": -0.135, "mean_absolute_difference_as_percent_of_the_mean_size": 11.9, "mean_absolute_difference_in_changes_between_members_as_percent_of_their_mean_size": 16.1}, "LDA against r²SCAN+rVV10": {"on_each_member's_sign": {"agree": 2, "disagree": 0}, "on_each_pair's_order": {"agree": 1, "disagree": 0}, "mean_difference": -0.155, "mean_absolute_difference_as_percent_of_the_mean_size": 13.7, "mean_absolute_difference_in_changes_between_members_as_percent_of_their_mean_size": 23.2}, "RPBE against r²SCAN+rVV10": {"on_each_member's_sign": {"agree": 2, "disagree": 0}, "on_each_pair's_order": {"agree": 1, "disagree": 0}, "mean_difference": -0.095, "mean_absolute_difference_as_percent_of_the_mean_size": 8.4, "mean_absolute_difference_in_changes_between_members_as_percent_of_their_mean_size": 12.5}, "TASK against r²SCAN+rVV10": {"on_each_member's_sign": {"agree": 2, "disagree": 0}, "on_each_pair's_order": {"agree": 1, "disagree": 0}, "mean_difference": 0.145, "mean_absolute_difference_as_percent_of_the_mean_size": 12.8, "mean_absolute_difference_in_changes_between_members_as_percent_of_their_mean_size": 16.1}}}, {"quantity": "the top electrode's effective screening length, in Å", "methods_and_checks": ["Each is a shorted, periodic stack at 0 K, relaxed in r²SCAN+rVV10 in VASP from one domain, with interfaces that the learned potential PET-MAD proposed. The other methods are single points on that structure. The electrodes are strained onto the film, by amounts and in cells that can differ between members. An alloy is one ordered arrangement. A stack with an electrode of pure Fe, Co or Ni has collinear spin, and any other has no spin, even if it's magnetic. A barrier is the distance from the Fermi level to the film's band edge, extrapolated to its outermost cations along the straight line of the electrostatic potential at its middle's atoms, whose slope is the field. In a polar (001) fluorite that line is fitted with a tail from each face, which falls to 31% a plane, so its field is the one that the middle would have without the faces' distortions. The effective screening length is ε₀ times the barrier's change on switching, over the displacement field's. A cubic electrode on a perovskite starts from one registry in both polarities, and otherwise each polarity has its own lowest interfaces. A change in their bonding can outweigh the imperfect screening, and reverse the sign. The barriers' changes on switching also miss our mark. Eight are a mean of 0.7 eV (130%) from measured ones, which is worse than guessing no change. SrRuO₃'s screening length on BaTiO₃ is 2.1 and 3.4 times two measured ones. An electrode twice as thick moved two stacks' changes by 0.05 eV (14 and 10%). Faces of nearly the same energy can have very different barriers, and the search can miss a lower one. Between HfO₂, Hf₀.₅Zr₀.₅O₂ and ZrO₂ on one electrode, beyond the usual shift between those films, 30% of the barriers differed by over 0.25 eV (14% of their mean), and the worst by 2.5 eV, which can reverse the change on switching. So such a difference may come from the face that was found, and not from the film or electrode."], "members": [{"member": "BaTiO₃", "note": "Its cell has 16 Å², with an electrode strained by up to 1%. It has doubts on spin and carriers that may spill into the film in r²SCAN+rVV10.", "r²SCAN+rVV10": 0.158}, {"member": "PbTiO₃", "note": "Its cell has 15 Å², with an electrode strained by up to 1%. It has doubts on the k-mesh, spin and carriers that may spill into the film in r²SCAN+rVV10.", "r²SCAN+rVV10": 0.085}]}, {"quantity": "the field along the polarisation, in MV/cm", "methods_and_checks": ["Each is a shorted, periodic stack at 0 K, relaxed in r²SCAN+rVV10 in VASP from one domain, with interfaces that the learned potential PET-MAD proposed. The other methods are single points on that structure. The electrodes are strained onto the film, by amounts and in cells that can differ between members. An alloy is one ordered arrangement. A stack with an electrode of pure Fe, Co or Ni has collinear spin, and any other has no spin, even if it's magnetic. A barrier is the distance from the Fermi level to the film's band edge, extrapolated to its outermost cations along the straight line of the electrostatic potential at its middle's atoms, whose slope is the field. In a polar (001) fluorite that line is fitted with a tail from each face, which falls to 31% a plane, so its field is the one that the middle would have without the faces' distortions. A cubic electrode on a perovskite starts from one registry in both polarities, and otherwise each polarity has its own lowest interfaces. A change in their bonding can outweigh the imperfect screening, and reverse the sign. The barriers' changes on switching also miss our mark. Eight are a mean of 0.7 eV (130%) from measured ones, which is worse than guessing no change. SrRuO₃'s screening length on BaTiO₃ is 2.1 and 3.4 times two measured ones. An electrode twice as thick moved two stacks' changes by 0.05 eV (14 and 10%). Faces of nearly the same energy can have very different barriers, and the search can miss a lower one. Between HfO₂, Hf₀.₅Zr₀.₅O₂ and ZrO₂ on one electrode, beyond the usual shift between those films, 30% of the barriers differed by over 0.25 eV (14% of their mean), and the worst by 2.5 eV, which can reverse the change on switching. So such a difference may come from the face that was found, and not from the film or electrode."], "members": [{"member": "BaTiO₃", "note": "Its cell has 16 Å², with an electrode strained by up to 1%. It has doubts on spin and carriers that may spill into the film in r²SCAN+rVV10.", "r²SCAN+rVV10": -2.1, "PBEsol": -1.89, "LDA": -1.89, "RPBE": -1.96, "TASK": -2.35}, {"member": "PbTiO₃", "note": "Its cell has 15 Å², with an electrode strained by up to 1%. It has doubts on the k-mesh, spin and carriers that may spill into the film in r²SCAN+rVV10.", "r²SCAN+rVV10": -3.44, "PBEsol": -2.99, "LDA": -2.9, "RPBE": -3.12, "TASK": -3.92}], "agreement": {"margin": 0.3, "all methods": {"on_each_member's_sign": {"agree": 2, "disagree": 0}, "on_each_pair's_order": {"agree": 1, "disagree": 0}}, "PBEsol against r²SCAN+rVV10": {"on_each_member's_sign": {"agree": 2, "disagree": 0}, "on_each_pair's_order": {"agree": 1, "disagree": 0}, "mean_difference": 0.33, "mean_absolute_difference_as_percent_of_the_mean_size": 11.9, "mean_absolute_difference_in_changes_between_members_as_percent_of_their_mean_size": 17.9}, "LDA against r²SCAN+rVV10": {"on_each_member's_sign": {"agree": 2, "disagree": 0}, "on_each_pair's_order": {"agree": 1, "disagree": 0}, "mean_difference": 0.375, "mean_absolute_difference_as_percent_of_the_mean_size": 13.5, "mean_absolute_difference_in_changes_between_members_as_percent_of_their_mean_size": 24.6}, "RPBE against r²SCAN+rVV10": {"on_each_member's_sign": {"agree": 2, "disagree": 0}, "on_each_pair's_order": {"agree": 1, "disagree": 0}, "mean_difference": 0.23, "mean_absolute_difference_as_percent_of_the_mean_size": 8.3, "mean_absolute_difference_in_changes_between_members_as_percent_of_their_mean_size": 13.4}, "TASK against r²SCAN+rVV10": {"on_each_member's_sign": {"agree": 2, "disagree": 0}, "on_each_pair's_order": {"agree": 1, "disagree": 0}, "mean_difference": -0.365, "mean_absolute_difference_as_percent_of_the_mean_size": 13.2, "mean_absolute_difference_in_changes_between_members_as_percent_of_their_mean_size": 17.2}}}]}